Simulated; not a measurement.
{"formula": "Ti2Pt9Al", "space_group": "P4/mmm", "property": "plasma frequency and Fermi velocity", "method": {"name": "r²SCAN", "program": "The DFT code and BoltzTraP2 26.3.1", "known_error": "In our tests on 28 metals, its plasma frequencies missed the measured ones by 13% in the median and were mostly too high, most of all in the magnets Fe and FeSn, at 1.7 and 2.6 times the measured."}, "notes": ["BoltzTraP2 interpolated the bands from 760 irreducible k-points. The sums over the Fermi surface are at 300 K, without spin–orbit coupling. The plasma frequency is Drude's, unscreened. All electrons are taken to have one mean free path λ, which isn't calculated. Correlations that make electrons heavier are left out."], "structure": {"cell": {"a": 3.911, "c": 11.723}, "sites": [["Ti", "2g", 0, 0, 0.3302], ["Pt", "1c", 0.5, 0.5, 0], ["Pt", "2e", 0, 0.5, 0.5], ["Pt", "2h", 0.5, 0.5, 0.3337], ["Pt", "4i", 0, 0.5, 0.1682], ["Al", "1a", 0, 0, 0]], "relaxed_in": "r²SCAN", "starting_structure": "a calculated one from the Alexandria database"}, "values": {"plasma_frequency_eV": 2.92, "rms_fermi_velocity_1e5_m_per_s": 3.72, "resistivity_times_mean_free_path_1e-16_ohm_m2": 23.8, "lowest_plasma_frequency_eV": 2.83, "highest_plasma_frequency_eV": 2.96, "resistivity_times_mean_free_path_along_best_axis_1e-16_ohm_m2": 23.5, "resistivity_times_mean_free_path_along_worst_axis_1e-16_ohm_m2": 24.3}, "ground_state": {"method": "r²SCAN", "program": "dft", "energy_above_hull_meV_per_atom": 0, "magnetic_order": "none"}, "notes_on_the_results": {"notes": ["The plasma frequency is 2.96 eV in the ab plane and 2.83 along c, with a root mean square of 2.92. On their own k-mesh, these sums have 0.35 states per eV and atom at the Fermi level.", "The resistivity times λ is 23.5 × 10⁻¹⁶ Ω m² in the ab plane and 24.3 along c, with a harmonic mean of 23.8."]}, "run_times": {"this_property": ["r²SCAN single point with band energies (12 atoms, 256 k-points, bands at 56 k-points): 25 s on 4 vCPUs (AMD EPYC).", "r²SCAN single point with band energies, 6 runs (12 atoms, 256 k-points): from 8 s (bands at 126 k-points) to 27 s (bands at 760 k-points) on 16 vCPUs (AMD EPYC), summing to 2.0 min.", "BoltzTraP2, band interpolation and Boltzmann transport, 4 runs (12 atoms, 9 bands): from 3 s (56 irreducible k-points) to 8 s (760 irreducible k-points) on 4 vCPUs (AMD EPYC), summing to 18 s.", "Together these used 35 vCPU-minutes."]}}